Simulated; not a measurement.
{"formula": "La3CoBi", "space_group": "I4/mcm", "property": "Bader charges", "method": {"name": "r²SCAN+rVV10, with Bader's analysis of the density", "program": "our DFT code", "known_error": "In our tests on over 100 crystals, our DFT code's and VASP's mean charges of an element differed by 0.01 e in the median, and by about 0.3 e at most, in perchlorates, where our DFT code's match a calculation with all the electrons."}, "notes": ["Sites are numbered by element in the order of the structure's list, and are given only where an element's atoms differ by 0.05 e or more.", "A Bader charge is not an oxidation state: in a salt it's usually smaller, and in an alloy it also counts how the atoms share the space.", "Our own script averages the atoms' charges, and gives any maximum of the density on a bond between two like atoms of a non-metal or metalloid to those atoms.", "Electrons between the atoms, as in an electride, count as an atom's unless the density has a maximum there.", "The values leave out spin–orbit coupling.", "The remaining notes are on the crystal's structure and ground state.", "r²SCAN puts the magnetic metals Cr, Fe and Co too low in energy beside many of their compounds, so one that has been made can seem unstable, most of all where that element is among its competing phases."], "caution": "The crystal's structure or ground state is in some doubt; see the notes after the results.", "structure": {"cell": {"a": 7.534, "c": 10.483}, "sites": [["La", "4b", 0, 0.5, 0.25], ["La", "8h", 0.2315, 0.7315, 0], ["Co", "4d", 0, 0.5, 0], ["Bi", "4a", 0, 0, 0.25]], "relaxed_in": "r²SCAN+rVV10", "starting_structure": "a calculated one from the Open Quantum Materials Database"}, "values": {"mean_charges_e": {"La": 1.04, "Co": -1.37, "Bi": -1.76}, "charges_of_unlike_sites_e": {"La1": 1.01, "La2": 1.06}, "mean_basin_volumes_Å3": {"La": 26.2, "Co": 19.9, "Bi": 50.3}}, "ground_state": {"method": "r²SCAN+rVV10", "program": "our DFT code", "energy_above_hull_meV_per_atom": 53, "magnetic_order": "none"}, "notes_on_the_results": {"notes": ["The remaining notes are on the crystal's structure and ground state.", "Another structure of this formula, one built by analogy with a form of La₃CoSb, in space group Pnma, lies 52 meV per atom below the crystal."]}, "run_times": {"this_property": ["Our DFT code, r²SCAN+rVV10 single point with Bader charges (10 atoms, 7×7×7 k-mesh): 26 s on 4 vCPUs (AMD EPYC)."]}}